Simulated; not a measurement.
{"material": "amorphous C₆₉B₁₆Si₁₅ at 2.917 g/cm³", "family": "covalent amorphous films", "design": {"base": "C", "second": "Si", "second_percent": 15, "third": "B", "third_percent": 16, "fourth": null, "fourth_percent": 0, "packing": 100}, "nominal_atomic_percent": {"B": 16.0, "C": 69.0, "Si": 15.0}, "method": "One cell of this glass, which learned potentials quenched from the melt and DFT then relaxed. One cell's values scatter about the glass's. Springs hindered gas molecules from forming while it was hot, and where there is Si they also hinder any O from bonding to C or H. The density is an input. So fast a quench leaves far more dangling bonds than a real film has, and the composition may really crystallise or unmix. VASP then calculated the cells in r²SCAN+rVV10 at one k-point, without spin. A learned potential proposes how the ions follow a strain or a field, and directions in which it slides are pinned. That can leave one cell's modulus a fifth too high. The moduli are Voigt's averages, an upper bound. Neighbours are counted within 0.4 Å of the sum of their covalent radii but not across four-membered rings, and their means are over the atoms other than hydrogen. The mean bond length averages each kind of bond's median, and leaves out bonds to hydrogen. The formation energy is from the elements' crystals and molecules, with no correction. The electrons' responses are plain r²SCAN's. The spectrum is of independent electrons on a finer mesh, with the empty bands raised by HSE06's shift. The index is at 633 nm, from ε∞ in a finite field, with that spectrum's dispersion.", "check_against_measurements": {"summary": "Against measurements on deposited films, at their measured densities, this method's mean error, and its root-mean-square error in a change, were: Young's modulus 15% high and 31% (9 cases, and 4 with no value); index 31% high and 76% (10 cases, and 7 with no value); dielectric constant κ 4% low and 23% (13 cases, and 1 with no value). Over amorphous materials of all sorts, they were 1% high and 2% for 50 bond lengths, and 1% high and 13% for 53 coordination numbers. The index did no better than predicting no change. No formation energy or thermal conductivity was compared.", "properties": {"Young's modulus": {"bar": "missed, with an error in a change of 31%, against a bar of 22% and 143% for predicting no change", "least_change_taken_as_resolved": "37%"}, "dielectric constant κ": {"bar": "missed, with an error in a change of 23%, against a bar of 15% and 40% for predicting no change", "least_change_taken_as_resolved": "27%"}, "mean bond length": {"bar": "missed, with an error in a change of 2.7% among films, against a bar of 2% and 22% for predicting no change", "least_change_taken_as_resolved": "4%"}, "mean coordination number": {"bar": "missed, with an error in a change of 13% (15% among films), against a bar of 10% and 69% for predicting no change", "least_change_taken_as_resolved": "17%"}}, "failed": {"refractive index": "an error in a change of 76%, against a bar of 3.5% and 18% for predicting no change"}}, "atoms_in_the_cell": {"B": 16, "C": 69, "Si": 15}, "density_g_per_cm3": 2.917, "youngs_modulus_gpa": 426.445, "mean_coordination": 3.82, "mean_bond_length_angstrom": 1.681, "formation_energy_ev_per_atom": 0.472, "pressure_gpa": 6.481, "bulk_modulus_gpa": 257.74, "shear_modulus_gpa": 174.167, "failures": [], "structure_from_the_learned_potential": {"cubic_cell_side_angstrom": 9.322, "positions_angstrom": {"B": [[1.729, 7.841, 9.051], [4.356, 7.202, 8.444], [6.45, 0.887, 4.68], [2.623, 6.782, 6.337], [6.071, 4.137, 7.13], [2.853, 2.732, 8.361], [6.751, 6.338, 3.964], [1.828, 3.992, 0.527], [7.082, 5.17, 1.854], [8.461, 8.57, 8.428], [6.988, 2.166, 3.003], [7.931, 3.088, 4.127], [8.272, 0.108, 1.215], [1.043, 4.713, 7.45], [1.768, 1.182, 0.99], [4.69, 0.741, 0.423]], "C": [[7.579, 8.846, 2.538], [3.148, 4.805, 4.96], [3.325, 8.274, 2.149], [4.793, 5.109, 6.77], [5.739, 4.875, 5.614], [7.287, 1.272, 5.946], [8.398, 5.265, 6.871], [0.7, 3.829, 8.761], [6.63, 1.508, 7.31], [0.056, 2.802, 6.26], [3.978, 0.313, 1.89], [2.433, 0.737, 5.306], [5.703, 7.472, 3.36], [4.859, 0.937, 4.228], [3.461, 9.304, 6.263], [8.328, 2.199, 5.353], [3.755, 0.068, 4.819], [5.168, 0.516, 2.755], [5.679, 2.659, 7.181], [5.953, 9.177, 9.076], [4.42, 3.536, 0.934], [8.856, 8.612, 5.452], [0.817, 6.938, 2.726], [5.57, 7.705, 0.037], [1.519, 4.522, 1.961], [0.648, 8.81, 8.475], [1.976, 3.574, 3.102], [8.871, 1.453, 4.099], [4.42, 2.191, 7.019], [7.474, 0.211, 9.216], [0.1, 4.362, 6.225], [7.324, 4.846, 7.834], [3.32, 3.79, 0.081], [3.198, 3.057, 6.865], [3.408, 4.546, 6.509], [6.123, 8.64, 2.751], [5.847, 7.131, 6.303], [7.591, 9.129, 5.857], [7.899, 6.112, 0.874], [1.78, 6.482, 0.539], [2.327, 1.272, 8.791], [2.892, 1.374, 2.055], [8.841, 4.345, 3.743], [2.394, 5.486, 7.23], [4.912, 6.518, 7.137], [2.918, 6.383, 4.844], [5.523, 1.982, 2.467], [5.813, 0.188, 7.541], [6.317, 6.166, 5.391], [0.453, 3.726, 2.608], [1.08, 0.766, 8.181], [3.58, 0.42, 8.607], [7.613, 1.608, 8.516], [7.727, 7.546, 7.57], [0.576, 4.738, 4.815], [3.116, 8.281, 8.371], [7.619, 0.739, 3.542], [2.94, 8.138, 6.934], [6.616, 8.366, 6.71], [1.402, 6.002, 1.764], [5.19, 2.301, 0.981], [4.301, 0.718, 7.263], [1.92, 3.988, 4.532], [3.045, 2.431, 2.897], [7.753, 5.402, 3.261], [8.514, 6.651, 6.691], [0.407, 0.639, 1.496], [9.253, 7.303, 5.696], [4.449, 2.395, 3.611]], "Si": [[9.295, 2.198, 7.977], [5.084, 4.909, 2.013], [3.886, 7.71, 3.915], [6.871, 6.513, 8.775], [8.986, 2.118, 2.357], [7.063, 2.678, 0.694], [1.503, 8.651, 2.499], [0.842, 0.189, 4.531], [4.465, 7.016, 1.337], [1.909, 2.485, 5.697], [4.737, 4.174, 4.194], [1.058, 6.474, 4.518], [8.363, 7.03, 2.394], [3.094, 5.638, 8.915], [8.352, 4.518, 0.029]]}}, "structure_relaxed_by_dft": {"cubic_cell_side_angstrom": 9.322, "positions_angstrom": {"B": [[1.715, 7.836, 9.039], [4.342, 7.199, 8.395], [6.458, 0.928, 4.68], [2.478, 6.813, 6.308], [6.06, 4.168, 7.113], [2.87, 2.734, 8.342], [6.786, 6.285, 3.912], [1.803, 4.014, 0.503], [7.105, 5.013, 1.779], [8.465, 8.622, 8.453], [7.045, 2.134, 2.899], [7.939, 3.057, 4.09], [8.251, 0.106, 1.261], [1.007, 4.716, 7.431], [1.782, 1.185, 0.982], [4.673, 0.73, 0.414]], "C": [[7.57, 8.784, 2.564], [3.123, 4.81, 4.947], [3.276, 8.281, 2.148], [4.774, 5.165, 6.693], [5.716, 4.936, 5.565], [7.305, 1.25, 5.959], [8.394, 5.278, 6.891], [0.661, 3.848, 8.772], [6.639, 1.528, 7.316], [0.033, 2.798, 6.252], [3.961, 0.32, 1.891], [2.476, 0.726, 5.309], [5.661, 7.402, 3.313], [4.897, 0.944, 4.214], [3.494, 9.31, 6.258], [8.315, 2.185, 5.339], [3.795, 0.075, 4.811], [5.17, 0.491, 2.746], [5.685, 2.678, 7.163], [5.945, 9.189, 9.093], [4.369, 3.528, 0.914], [8.976, 8.634, 5.619], [0.782, 6.91, 2.733], [5.54, 7.692, 0.012], [1.539, 4.521, 1.939], [0.648, 8.817, 8.482], [1.978, 3.576, 3.095], [8.897, 1.407, 4.135], [4.427, 2.206, 6.999], [7.451, 0.25, 9.287], [0.079, 4.337, 6.218], [7.289, 4.864, 7.84], [3.296, 3.804, 0.043], [3.204, 3.084, 6.857], [3.385, 4.576, 6.482], [6.099, 8.591, 2.732], [5.897, 7.167, 6.273], [7.732, 9.134, 5.98], [7.906, 6.117, 0.89], [1.749, 6.508, 0.536], [2.336, 1.306, 8.78], [2.902, 1.39, 2.049], [8.855, 4.293, 3.72], [2.346, 5.492, 7.203], [4.915, 6.558, 7.07], [2.884, 6.375, 4.817], [5.526, 1.974, 2.44], [5.833, 0.202, 7.557], [6.377, 6.194, 5.365], [0.474, 3.716, 2.589], [1.074, 0.776, 8.204], [3.584, 0.435, 8.603], [7.593, 1.647, 8.566], [7.754, 7.569, 7.625], [0.551, 4.709, 4.806], [3.087, 8.291, 8.35], [7.61, 0.681, 3.57], [2.943, 8.142, 6.924], [6.675, 8.367, 6.757], [1.391, 6.002, 1.754], [5.135, 2.285, 0.942], [4.318, 0.723, 7.262], [1.905, 3.991, 4.523], [3.054, 2.441, 2.896], [7.721, 5.275, 3.238], [8.607, 6.649, 6.791], [0.425, 0.625, 1.536], [0.094, 7.309, 5.834], [4.481, 2.404, 3.589]], "Si": [[9.28, 2.214, 7.993], [5.074, 4.898, 1.986], [3.858, 7.692, 3.92], [6.879, 6.533, 8.805], [9.031, 2.085, 2.411], [6.995, 2.71, 0.746], [1.449, 8.611, 2.552], [0.88, 0.169, 4.603], [4.465, 7.052, 1.35], [1.912, 2.48, 5.689], [4.724, 4.179, 4.179], [1.044, 6.452, 4.518], [8.326, 6.996, 2.438], [3.071, 5.68, 8.879], [8.355, 4.568, 0.025]]}}, "run_times": ["melt and quenches on learned NEPs in LAMMPS, and an anneal on PET-MAD-S 1.6, 6 runs (100 atoms): 3,623 to 7,026 s each on 4 vCPUs (AMD EPYC, Intel Xeon).", "r²SCAN+rVV10 relaxation in VASP, 6 runs (100 atoms): 346 to 787 s each on 16 vCPUs (AMD EPYC, Intel Xeon).", "r²SCAN response to a field in VASP, 4 runs (100 atoms): 915 to 1,687 s each on 16 vCPUs (AMD EPYC).", "r²SCAN+rVV10 force constants in VASP (100 atoms): 342 s on 16 vCPUs (AMD EPYC).", "r²SCAN+rVV10 elastic constants in VASP, 6 runs (100 atoms): 578 to 1,092 s each on 16 vCPUs (AMD EPYC).", "HSE06 levels in VASP, 4 runs (100 atoms): 46 to 84 s each on 16 vCPUs (AMD EPYC, Intel Xeon).", "r²SCAN optical spectrum in VASP, 4 runs (100 atoms): 204 to 243 s each on 16 vCPUs (AMD EPYC).", "a step, with no result: 4,346 s on 16 vCPUs (AMD EPYC).", "r²SCAN+rVV10 force constants in VASP, with no result, 2 runs: 226 to 325 s each on 16 vCPUs (AMD EPYC)."]}